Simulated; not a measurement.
{"formula": "Ba2SnO4", "space_group": "I4/mmm", "property": "point defect", "of": {"defect": "O vacancy", "site": ["O", "4e", 0, 0, 0.1552]}, "method": {"name": "DD-RSH-CAM supercell at one k-point, with the atoms held where r²SCAN left them after a search in PBEsol, and corrected for its size", "program": "VASP 6.6.1, with our DFT code for the band gap and the permittivities, and pydefect 0.10.1 for the correction", "known_error": "Seven anion vacancies' levels were 0.2 eV from measured ones on average."}, "notes": ["VASP then ran DD-RSH-CAM on three of the defect's structures and on the perfect cell, with the atoms held. Those are the states that were stable in r²SCAN or might become so, and the hybrid hasn't tested any other charge. The valence-band top is the perfect cell's highest level, moved by r²SCAN's step from its k-point to the true top, and the gap of 5.7 eV is DD-RSH-CAM's by our DFT code. These values leave out spin–orbit coupling, which hardly changes the ground state's gap. DD-RSH-CAM's share of exact exchange falls from 100% at short range to 25% at long range, which is the inverse of the crystal's electronic permittivity, and is half way between at 0.3 Å.", "In our tests on nine oxides of Zn, Cd or main-group metals, DD-RSH-CAM's gap was always wider than the measured one, by 0.7 eV on average. So this gap may be too wide, and levels may lie nearer one edge or both than is given.", "The remaining notes are on the crystal's structure and ground state.", "The gap in r²SCAN is typically 20 to 30% too narrow, by our tests."], "caution": "Some of these results are doubtful; see the notes after them.", "structure": {"cell": {"a": 4.159, "c": 13.311}, "sites": [["Ba", "4e", 0, 0, 0.3538], ["Sn", "2a", 0, 0, 0], ["O", "4c", 0, 0.5, 0], ["O", "4e", 0, 0, 0.1552]], "relaxed_in": "r²SCAN", "starting_structure": "a measured one from the Crystallography Open Database"}, "values": {"host_band_gap_eV": 5.73, "stable_charges": [2, 1, 0], "further_charges_may_be_stable": true, "transition_levels": [{"charges": "+2/+1", "above_valence_band_eV": 3.49, "below_conduction_band_eV": 2.24}, {"charges": "+1/0", "above_valence_band_eV": 3.76, "below_conduction_band_eV": 1.97}]}, "ground_state": {"method": "r²SCAN", "program": "our DFT code", "energy_above_hull_meV_per_atom": 0, "magnetic_order": "none"}, "notes_on_the_results": {"notes": ["Charges from +2 to 0 were calculated, in a supercell of 63 atoms whose images lie 11.1 Å apart. There, at one k-point, VASP relaxed six defect structures with PBEsol, and then, with r²SCAN, the best at each charge that the defect held. A relaxation stops, often at its first step in the second functional, once it is predicted to gain under 4 meV more in the first or 8 meV in the second, and that gain is counted. One that runs out of steps may have up to 50 meV left. The size correction (after Kumagai and Oba) uses a static permittivity of 12.9 to 19.6 by axis. Of two sites it is on the one that is lowest at a charge of +2, by 0.18 eV in PBEsol. Its other charges were started only there, and on another site its levels may differ.", "As the Fermi level rises through the gap, the defect's charge goes from +2 to +1, then 0. (+2/+1) lies 3.49 eV above the valence-band top and 2.24 eV below the conduction-band bottom. (+1/0) lies 3.76 eV above the valence-band top and 1.97 eV below the conduction-band bottom. No negative state was found to be stable in the gap.", "Counting from the valence-band top, the study from r²SCAN's energies, in HSE06's gap of 4.4 eV, has (+2/+1) at 2.57 eV; (+1/0) at 2.79 eV. That puts (+2/+1) 1.80 eV and (+1/0) 1.58 eV below HSE06's conduction-band bottom.", "At a charge of +2, its nearest Sn (at first 2.07 Å away) moves about 0.2 Å outwards. At a charge of +1, with one unpaired electron and 30% of the atoms' spin on one Sn, its nearest Sn (at first 2.07 Å away) moves by under 0.05 Å on average. At a charge of 0, its nearest Sn (at first 2.07 Å away) moves about 0.25 Å inwards.", "At a charge of 0, DD-RSH-CAM leaves a force of 0.8 eV/Å, net of any in the perfect cell, on an atom, so that state might gain up to some tenths of an eV by relaxing.", "No run was made at a negative charge, since the search stops where PBEsol shows no level of the defect's own for more electrons, so such a state isn't ruled out."]}, "run_times": {"this_property": ["Our DFT code, r²SCAN DFPT permittivity and Born charges with their ground state (7 atoms, 72 k-points, 72-point k-mesh for the field's response in a reduced basis): 2.1 min on 4 vCPUs (AMD EPYC).", "Our DFT code, RPA@r²SCAN dielectric matrix at one q-point with its ground state (7 atoms, 9 k-points, 1,033 empty bands, 150 eV screening cutoff): 13 s on 16 vCPUs (AMD EPYC).", "Our DFT code, DD-RSH-CAM single point (7 atoms, 75 k-points): 18 s on 16 vCPUs (AMD EPYC).", "Our DFT code, DD-RSH-CAM's screened stand-in single point with band energies (7 atoms, 75 k-points, bands at 4 k-points): 46 s on 16 vCPUs (AMD EPYC).", "Our DFT code, r²SCAN single point (7 atoms, 72 k-points): 4 s on 4 vCPUs (Intel Xeon).", "Our DFT code, HSE06 single point with band energies (7 atoms, 75 k-points, bands at 4 k-points): 42 s on 16 vCPUs (Intel Xeon).", "Our DFT code, r²SCAN single point with band energies (7 atoms, 147 k-points, bands at 4 k-points): 4 s on 4 vCPUs (Intel Xeon).", "Our DFT code, r²SCAN DFPT Γ-point phonons, permittivity and Born charges with their ground state (7 atoms, 72 k-points, 72-point k-mesh for the field's response in a reduced basis): 4.4 min on 4 vCPUs (Intel Xeon).", "pydefect, finite-size charge corrections, 9 runs: 2 to 3 s each on 4 vCPUs, summing to 19 s.", "Its runs, timed or not, include those on the perfect crystal, and the semilocal search for the defect's structures."]}}